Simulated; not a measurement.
{"material": "amorphous Ta₇₆Ba₁₇Ti₇ oxide", "family": "optical oxide films and glasses", "design": {"base": "Ta", "second": "Ti", "second_percent": 7, "third": "Ba", "third_percent": 17, "fourth": null, "fourth_percent": 0}, "nominal_atomic_percent": {"Ba": 5.3, "O": 68.85, "Ta": 23.68, "Ti": 2.18}, "method": "The learned potential PET-MAD-S 1.6 cooled 6 melts of about 101 atoms (starting temperature 4000 to 4500 K) at 88 to 98 K/ps, with its pressure corrected to DFT's, to 45% of their starting temperature, and then to 300 K in a few ps. r²SCAN+rVV10 then relaxed each glass's atoms and volume at 0 K. Springs kept the hot anions from pairing. So fast a quench leaves more disorder than a real glass has, and the composition may really crystallise or unmix. VASP then calculated the cells in r²SCAN+rVV10 at one k-point, without spin. A cell counts as relaxed if no force is over 0.15 eV/Å. A learned potential proposes how the ions follow a strain or a field, and directions in which it slides are pinned. That can leave one cell's modulus a fifth too high. The moduli are Voigt's averages, an upper bound. Neighbours are counted within 1.32 times the cation's usual distance to its three nearest anions, and their means are over the cations. The mean bond length averages each kind of bond's median. The formation energy is from the elements' crystals and molecules, whose runs had their own cutoff and k-meshes, with no correction. The electrons' responses are plain r²SCAN's. The spectrum is of independent electrons on a finer mesh, with the empty bands raised by HSE06's shift. Tauc's line is fitted where α is 30,000 to 200,000 per cm, and no gap is given where it ends well below the cells' lowest transitions. The index is at 633 nm, from ε∞ in a finite field, with that spectrum's dispersion.", "check_against_measurements": {"summary": "Against measurements on dense films and bulk glasses of oxides and oxynitrides, this method's mean error, and its root-mean-square error in a change, were: density 1% low and 5% (45 cases); Young's modulus 18% low and 21% (29 cases); index 1% high and 3% (34 cases); dielectric constant κ 3% low and 37% (76 cases); Tauc gap 13% low and 23% (31 cases, and 1 with no value). Over amorphous materials of all sorts, they were 1% high and 2% for 50 bond lengths, and 1% high and 13% for 53 coordination numbers. No formation energy or thermal conductivity was compared.", "properties": {"density": {"bar": "met", "least_change_taken_as_resolved": "12%"}, "Young's modulus": {"bar": "missed, with an error in a change of 21% (23% among films), against a bar of 11% and 64% for predicting no change", "least_change_taken_as_resolved": "26%"}, "refractive index": {"bar": "missed, with an error in a change of 4.1% among films, against a bar of 3.5% and 19% for predicting no change", "least_change_taken_as_resolved": "7%"}, "dielectric constant κ": {"bar": "missed, with an error in a change of 37% (45% among films), against a bar of 15% and 90% for predicting no change", "least_change_taken_as_resolved": "57%"}, "Tauc gap": {"bar": "missed, with an error in a change of 23%, against a bar of 9% and 39% for predicting no change", "least_change_taken_as_resolved": "26%"}, "mean bond length": {"bar": "missed, with an error in a change of 2.7% among films, against a bar of 2% and 22% for predicting no change", "least_change_taken_as_resolved": "4%"}, "mean coordination number": {"bar": "missed, with an error in a change of 13% (15% among films), against a bar of 10% and 69% for predicting no change", "least_change_taken_as_resolved": "17%"}}}, "density_g_per_cm3": {"mean": 7.217, "standard_error": 0.089, "cells": 5}, "youngs_modulus_gpa": {"mean": 90.17, "standard_error": 3.673, "cells": 5}, "refractive_index": {"mean": 2.075, "standard_error": 0.01, "cells": 3}, "static_dielectric_constant": {"mean": 20.278, "standard_error": 0.098, "cells": 3}, "tauc_gap_ev": {"mean": 4.595, "standard_error": 0.043, "cells": 3}, "mean_coordination": {"mean": 6.255, "standard_error": 0.069, "cells": 5}, "mean_bond_length_angstrom": {"mean": 2.17, "standard_error": 0.011, "cells": 5}, "formation_energy_ev_per_atom": {"mean": -3.137, "standard_error": 0.008, "cells": 5}, "reuss_lower_bound_on_youngs_modulus_gpa": 83.858, "neighbours": {"Ba": {"O": {"number": 8.654, "median_distance_angstrom": 2.848}}, "O": {"Ba": {"number": 0.647, "median_distance_angstrom": 2.848}, "Ta": {"number": 2.003, "median_distance_angstrom": 1.972}, "Ti": {"number": 0.172, "median_distance_angstrom": 1.928}}, "Ta": {"O": {"number": 5.808, "median_distance_angstrom": 1.972}}, "Ti": {"O": {"number": 5.455, "median_distance_angstrom": 1.928}}}, "spectrum": {"note": "Near and below the gap it includes the defect states that so fast a quench leaves.", "photon_energy_ev": [3.6, 4.1, 4.6, 5.1, 5.6, 6.1, 6.6, 7.1, 7.6], "epsilon_2": [0.0, 0.0, 0.009, 0.506, 1.924, 3.494, 4.634, 5.033, 5.098]}, "notes_on_the_results": {"remarks": ["Cell 2 gave no relaxation. The relaxation stalled.", "HSE06's highest filled and lowest empty levels at Γ, which may be a defect's, lie 4.57, 4.66, 4.69 eV apart in the cells. It puts the six levels on each side of the gap 1.13 eV further apart, on average, than r²SCAN does.", "Tauc's line is fitted to the cells' mean r²SCAN spectrum of independent electrons, raised by that much, where α is 30,000 to 200,000 cm⁻¹. α first reaches 10,000 cm⁻¹ at 4.80 eV and 100,000 cm⁻¹ at 5.35 eV.", "The cells' own indices are 2.086, 2.084, 2.055, and those cells' mean density is 7.298 g/cm³."]}, "run_times": ["melt and quench on the learned potential PET-MAD-S 1.6 (with VASP's single points, to correct its pressure), 6 runs (100 to 103 atoms): 7,973 to 13,370 s each on 4 vCPUs (AMD EPYC).", "r²SCAN+rVV10 relaxation in VASP, 6 runs (100 to 103 atoms): 674 to 5,387 s each on 16 vCPUs (AMD EPYC, Intel Xeon).", "r²SCAN response to a field in VASP, 3 runs (100 to 103 atoms): 1,494 to 4,579 s each on 16 vCPUs (AMD EPYC, Intel Xeon).", "r²SCAN+rVV10 force constants in VASP, 3 runs (100 to 103 atoms): 963 to 1,302 s each on 16 vCPUs (AMD EPYC).", "r²SCAN+rVV10 elastic constants in VASP, 5 runs (100 to 103 atoms): 1,063 to 1,698 s each on 16 vCPUs (AMD EPYC, Intel Xeon).", "HSE06 levels in VASP, 3 runs (100 to 103 atoms): 345 to 603 s each on 16 vCPUs (AMD EPYC).", "r²SCAN optical spectrum in VASP, 3 runs (100 to 103 atoms): 1,007 to 1,319 s each on 16 vCPUs (AMD EPYC, Intel Xeon)."]}